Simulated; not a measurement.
{"formula": "Rb2KVCl6", "space_group": "C2/m", "property": "effective masses", "method": {"name": "r²SCAN+U+rVV10 without spin–orbit coupling or phonons, as the bare bands' conductivity masses, averaged over each edge's carriers at 300 K", "program": "The DFT code and BoltzTraP2 26.3.1"}, "notes": ["A carrier's mass is the harmonic mean over directions.", "The distance to the next band is the least at one k-point, among the states within 0.1 eV of the edge.", "A density-of-states mass is that of one band with both spins which would hold as many carriers.", "The moments are held in their order, which a real crystal may have lost at 300 K. Another order, even of nearly the same energy, can halve or double a heavy mass.", "Values are capped at 50 mₑ. A heavier mass is only rough, and the interpolation's noise can make it far too light.", "These masses can depend strongly on the U, and with the same U two codes differed by a quarter in one of our tests. Real carriers in such a crystal may hop as small polarons, which are left out.", "Coordinates of k are in the reciprocal axes of the conventional cell.", "The remaining notes are on the crystal's structure and ground state.", "In our tests on five chlorides and bromides, the gap in r²SCAN with a U was up to 1.5 eV too narrow.", "r²SCAN+U+rVV10 can choose the wrong magnetic order, or give one to a crystal that really has none.", "With a U, an order of the d orbitals can distort a crystal far more than it really does."], "caution": "Some of these results are doubtful; see the notes after them.", "structure": {"cell": {"a": 12.546, "b": 7.233, "c": 7.646, "beta": 123.71}, "sites": [["Rb", "4i", 0.2413, 0, 0.7388], ["K", "2a", 0, 0, 0], ["V", "2d", 0, 0.5, 0.5], ["Cl", "4i", 0.2813, 0, 0.2044], ["Cl", "8j", 0.0468, 0.2672, 0.3304]], "relaxed_in": "r²SCAN+U+rVV10 (U = 1 eV on V)", "starting_structure": "a calculated one from the Alexandria database"}, "values": {"electron_mass_mₑ": 14, "electron_masses_by_direction_mₑ": {"along b": 8.0, "at 8° from a": 13, "at 8° from the normal to the ab plane": "over 50"}, "electron_density_of_states_mass_mₑ": 5.5, "effective_density_of_conduction_states_at_300_K_per_cm3": 3.3e+20, "conduction_bottom_at": "Γ", "distance_to_the_next_conduction_band_of_its_spin_eV": 1.43, "distance_to_the_conduction_bottom_of_the_other_spin_eV": 1.18, "hole_mass_mₑ": 9.6, "hole_masses_by_direction_mₑ": {"along b": 6.0, "at 9° from the normal to the ab plane": 9.3, "at 9° from a": 26}, "hole_density_of_states_mass_mₑ": 8.0, "effective_density_of_valence_states_at_300_K_per_cm3": 5.7e+20, "valence_top_at": "zone-boundary point k = (0.5, 0.5, −0.5)", "distance_to_the_next_valence_band_of_its_spin_eV": 0.0, "distance_to_the_valence_top_of_the_other_spin_eV": 0.92}, "ground_state": {"method": "r²SCAN+U+rVV10", "program": "dft", "energy_above_hull_meV_per_atom": 20, "magnetic_order": "ferromagnetic", "kind_of_order_is_decided_in_this_method": false}, "notes_on_the_results": {"notes": ["Electrons, whose edge lies at Γ: 7.97 mₑ along b, 13.1 at 8° from a and 55 at 8° from the normal to the ab plane, with a harmonic mean of 13.7. Their density-of-states mass, that of one band with both spins which would hold as many carriers as all their valleys do, is 5.52 mₑ. At the edge's own wavevector, the next band of its spin lies 1.70 eV higher. Among the states within 0.1 eV of the edge, that vertical distance falls to about 1.43 eV. The other spin's edge lies about 1.18 eV higher.", "The gap of these bands, 1.58 eV, is well under HSE06's, 3.05, but HSE06 can overstate the gaps of such compounds, so either may be the nearer.", "The remaining notes are on the crystal's structure and ground state.", "The crystal's relaxation moved far from the starting structure.", "The crystal's relaxation began in space group Fm-3m with 10 atoms in the primitive cell, and didn't keep that symmetry.", "The magnetic order is undecided, since the lowest states are too close to rank with confidence. The spins lie 7.2 Å or more apart and hardly couple, so they would be paramagnetic at all but the lowest temperatures.", "The gap depends on the order: in r²SCAN+U+rVV10 and on the same k-points, another state, with opposed spins and no net moment, has a gap that is 0.05 eV wider."], "on_the_method": {"known_error": "We have no test on magnets or on bands as narrow as its electrons' and holes', whose masses depend strongly on the functional and the U, and whose real carriers often hop as small polarons."}}, "run_times": {"this_property": ["r²SCAN+U+rVV10 single point with band energies, 5 runs (10 atoms, 144 k-points, spin-polarised): from 21 s (bands at 14 k-points) to 55 s (bands at 320 k-points) on 16 vCPUs, summing to 2.5 min.", "BoltzTraP2, band interpolation and Boltzmann transport (10 atoms, 3 bands, 329 irreducible k-points): 4 s on 4 vCPUs (Intel Xeon).", "Together these used 41 vCPU-minutes."]}}